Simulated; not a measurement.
{"formula": "C2H4BrN3", "space_group": "P2_1/c", "property": "spin–orbit splittings at the band edges", "method": {"name": "r²SCAN with spin–orbit coupling", "program": "dft", "known_error": "In our tests on 11 semiconductors with no atom heavier than tellurium, r²SCAN's split-off energies were typically 5% under the measured ones (in Carrier and Wei, arXiv:cond-mat/0403409), while its gaps are usually too narrow, and its spin splittings have had only one test against measurement (Sakano et al., arXiv:1205.3005)."}, "notes": ["The bands, and so the gap, were made self-consistent with spin–orbit coupling, with no atom moved.", "The crystal has an inversion, which with time reversal keeps every level twofold, so no band's spins are split.", "Coordinates of k are in the reciprocal axes of the conventional cell.", "The remaining notes are on the crystal's structure and ground state.", "In a crystal of molecules, the gap in r²SCAN+rVV10 was typically 35 to 45% narrower than by G₀W₀ in our tests."], "structure": {"cell": {"a": 4.832, "b": 10.167, "c": 9.741, "beta": 104.56}, "sites": [["C", "4e", 0.0112, 0.176, 0.117], ["C", "4e", 0.1647, 0.6485, -0.0022], ["H", "4e", 0.0615, 0.0971, 0.1928], ["H", "4e", 0.2633, 0.1377, 0.9712], ["H", "4e", 0.2862, 0.7042, 0.8113], ["H", "4e", 0.2908, 0.5609, 0.0285], ["N", "4e", 0.0161, 0.1946, 0.4345], ["N", "4e", 0.1233, 0.196, 0.0087], ["N", "4e", 0.1737, 0.7261, 0.8857], ["Br", "4e", 0.4647, 0.063, 0.7955]], "relaxed_in": "r²SCAN+rVV10", "starting_structure": "a measured one from the Crystallography Open Database"}, "values": {"r²SCAN_gap_without_the_coupling_eV": 4.31, "r²SCAN_gap_with_the_coupling_eV": 4.22, "valence_top_at": "Γ", "conduction_bottom_at": "near k = (0.46, 0, −0.42)", "valence_spin_splitting_meV": 0, "valence_spin_splitting_coefficient_α_eV_Å": 0, "conduction_spin_splitting_meV": 0, "conduction_spin_splitting_coefficient_α_eV_Å": 0}, "ground_state": {"method": "r²SCAN+rVV10", "program": "dft", "energy_above_hull_meV_per_atom": 216, "magnetic_order": "none"}, "notes_on_the_results": {"notes": ["Without the coupling, neither edge is a threefold level that lies clear of the other bands, so no split-off energy is given.", "The remaining notes are on the crystal's structure and ground state.", "Its volume ends 5% smaller than in the measured structure from which it began. The calculation leaves out thermal and zero-point expansion."]}, "run_times": {"this_property": ["r²SCAN single point (40 atoms, 24 k-points): 13 s on 4 vCPUs (AMD EPYC).", "r²SCAN single point (40 atoms, 84 k-points): 12 s on 16 vCPUs (AMD EPYC).", "r²SCAN single point with band energies, 3 runs (40 atoms, 24 k-points): from 10 s (bands at 45 k-points) to 16 s (bands at 73 k-points) on 16 vCPUs (AMD EPYC), summing to 38 s.", "r²SCAN+SOC single point with band energies (40 atoms, 24 k-points, with a search for the band edges over many further k-points): 25 s on 16 vCPUs (AMD EPYC).", "Together these used 21 vCPU-minutes."]}}